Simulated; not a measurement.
{"formula": "CuV2S4", "space_group": "Fd-3m", "property": "relaxed structure and ground state", "method": {"name": "optB88-vdW", "program": "VASP 6.6.1", "in_general": "The crystal is relaxed with density functional theory in VASP, a plane-wave PAW code, using optB88-vdW, a nonlocal van der Waals functional, with spin. DFT starts from a learned potential's guess (PET-MAD or PET-OMat) where that lies near the starting structure, and from the starting structure too where the guess goes far. A few collinear magnetic orders are tried wherever a moment survives, and the relaxation keeps the starting symmetry unless such an order lowers it. All this is at 0 K, for perfectly ordered crystals, without zero-point energy, spin–orbit coupling or a Hubbard U. VASP gives the energies, forces and stresses, and our own optimiser moves the atoms and the cell, with the stress corrected for the finite cutoff.", "caveats": ["This functional's exchange is a GGA's, which makes a magnetic insulator's gap far too narrow, or closes it. In our test rev-vdW-DF2 gave NiCl₂ 1.0 eV, where HSE06 gave 4.2.", "The ground state's runs didn't search the filling of the open d or f shell, so a state of lower energy, perhaps with a gap, may have been missed."]}, "notes": ["This functional's exchange is a GGA's, which makes a magnetic insulator's gap far too narrow, or closes it. In our test rev-vdW-DF2 gave NiCl₂ 1.0 eV, where HSE06 gave 4.2."], "structure": {"origin_choice": 2, "cell": {"a": 9.847}, "sites": [["Cu", "8a", 0.125, 0.125, 0.125], ["V", "16d", 0.5, 0.5, 0.5], ["S", "32e", 0.2559, 0.2559, 0.2559]], "relaxed_in": "optB88-vdW", "starting_structure": "a calculated one from the Materials Project", "before_relaxation": {"space_group": "Fd-3m", "origin_choice": 2, "cell": {"a": 9.872}, "sites": [["Cu", "8a", 0.125, 0.125, 0.125], ["V", "16d", 0.5, 0.5, 0.5], ["S", "32e", 0.2561, 0.2561, 0.2561]]}}, "values": {"volume_Å3_per_atom": 17.05, "density_g_per_cm3": 4.09, "formation_energy_eV_per_atom": -0.878, "band_gap_eV": 0.0, "magnetic_order": "antiferromagnetic", "net_spin_moment_μB_per_formula_unit": 0.0, "largest_atomic_spin_moment_μB": 1.16}, "notes_on_the_results": {"notes": ["Relaxed CuV₂S₄: space group Fd-3m, 14 atoms in the primitive cell, 17.05 Å³ per atom, 4.09 g/cm³", "Neighbours: Cu has 4 S at 2.23 Å [CuS₄ tetrahedron]. V has 6 S at 2.40 Å [VS₆ octahedron]. S has 1 Cu at 2.23 Å and 3 V at 2.40 Å. The shortest V–V distance is 3.48 Å.", "Formation energy: −0.878 eV per atom, from fcc Cu (space group Fm-3m), bcc V (space group Im-3m) and orthorhombic S₈ (space group Fddd).", "Magnetism: antiferromagnetic, with no net moment. Spins are opposed in 2/3 of the V–V pairs at 3.48 Å. The spins form alternating (100) layers, 2.5 Å apart. The moments within atomic spheres, whose radii are about 0.4 of each atom's shortest bond and so grow with it, are V ±1.16 μB.", "This is the lowest state found from 14 collinear starts. On the structure relaxed from parallel spins, rougher runs with fewer k-points give the states these energies in meV per V, by the share of V–V pairs that are opposed: this order (2/3 at 3.49 Å and 2/3 at 6.05 Å), −11.5; 2/3 at 3.49 Å and 1/3 at 6.05 Å, −4.3; half at 3.49 Å and half at 6.05 Å, −1.0; parallel, 0. With each relaxed and with the full k-points, this state lies 15.3 meV per V below parallel spins. The list leaves out further states, from +6.6 up.", "This order strains the crystal by up to 0.7%, which is averaged out in the structure above.", "Band gap (optB88-vdW): none, so it is a metal. The density of states at the Fermi level, averaged over about 0.1 eV, is 0.70 per eV per atom."]}, "run_times": {"this_calculation": ["VASP, optB88-vdW single point, 18 runs (14 atoms): from 63 s (5×5×5 k-mesh, light settings) to 4.6 min (4×4×4 k-mesh, spin-polarised, light settings) on 16 vCPUs, summing to 46 min.", "VASP, optB88-vdW single point, 2 runs (28 atoms, 64 k-points, spin-polarised, light settings): 3.5 to 6.1 min each on 32 vCPUs (AMD EPYC).", "The learned potential PET-OMat, finite-difference Hessian to precondition DFT's relaxation, 2 runs (14 atoms): 9 to 14 s each on 4 vCPUs (Intel Xeon).", "VASP, optB88-vdW relaxation, 2 runs (14 atoms, 5×5×5 k-mesh, spin-polarised): 4.1 min (3 steps) and 15 min (4 steps) on 16 vCPUs (AMD EPYC).", "VASP, optB88-vdW single point with band energies (14 atoms, 200 k-points, bands at 95 k-points, spin-polarised): 11 min on 16 vCPUs (AMD EPYC).", "Together these used 25 vCPU-hours."]}}